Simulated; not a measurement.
{"formula": "(H3O)2MgZr2(SO4)6·2H2O", "space_group": "P1", "property": "vacancy", "of": {"defect": "H vacancy", "charge": 0}, "method": {"name": "r²SCAN+rVV10 supercell, relaxed in a fixed cell", "program": "dft", "known_error": "In 25 pure metals the vacancy's energy was 0.3 eV from the measured one on average and up to 1.1 eV off, and five vacancies other than O's in compounds with a gap were 0.2 to 1.1 eV too low; no alloy or metallic compound was checked, and of magnetic compounds only two oxides, whose O vacancies were 0.3 and 0.9 eV too high."}, "notes": ["Only the neutral defect was calculated, though in a crystal with a gap a charged one may cost less.", "An element's sites are numbered in the order in which the structure lists them.", "The remaining notes are on the crystal's structure and ground state.", "The gap in r²SCAN+rVV10 is typically 20 to 30% too narrow, by our tests."], "caution": "The crystal's structure or ground state is in some doubt; see the notes after the results.", "structure": {"cell": {"a": 5.054, "b": 8.298, "c": 12.719, "alpha": 92.51, "beta": 91.53, "gamma": 95.56}, "sites": [["Mg", "1a", 0.0474, -0.0027, 0.0048], ["Zr", "1a", 0.1385, 0.4199, 0.9739], ["Zr", "1a", 0.6826, 0.1692, 0.6234], ["H", "1a", 0.033, 0.6349, 0.6283], ["H", "1a", 0.1089, 0.0767, 0.3485], ["H", "1a", 0.1308, 0.9337, 0.2545], ["H", "1a", 0.2632, 0.9079, 0.3727], ["H", "1a", 0.2867, 0.7082, 0.6849], ["H", "1a", 0.5182, 0.5108, 0.3904], ["H", "1a", 0.5516, 0.5944, 0.2773], ["H", "1a", 0.643, 0.4146, 0.2875], ["H", "1a", 0.5717, 0.8357, 0.9765], ["H", "1a", 0.716, 0.8261, 0.8719], ["S", "1a", 0.1869, 0.329, 0.4779], ["S", "1a", 0.2019, 0.0773, 0.8042], ["S", "1a", 0.1843, 0.6906, 0.1197], ["S", "1a", 0.5915, 0.216, 0.1075], ["S", "1a", 0.6512, 0.8656, 0.5147], ["S", "1a", 0.6362, 0.5135, 0.7993], ["O", "1a", 0.0263, 0.8309, 0.1196], ["O", "1a", 0.0071, 0.534, 0.1195], ["O", "1a", 0.1306, 0.1836, 0.8984], ["O", "1a", 0.1267, 0.2544, 0.373], ["O", "1a", 0.1125, 0.9552, 0.3296], ["O", "1a", 0.1807, 0.9169, 0.8455], ["O", "1a", 0.1601, 0.6135, 0.6827], ["O", "1a", 0.324, 0.4901, 0.4737], ["O", "1a", 0.3791, 0.7089, 0.2051], ["O", "1a", 0.4209, 0.0674, 0.0755], ["O", "1a", 0.3093, 0.6716, 0.013], ["O", "1a", 0.3612, 0.222, 0.5375], ["O", "1a", 0.4699, 0.1325, 0.7722], ["O", "1a", 0.4682, 0.3571, 0.0632], ["O", "1a", 0.4638, 0.8291, 0.4257], ["O", "1a", 0.6384, 0.5223, 0.3251], ["O", "1a", 0.3786, 0.4589, 0.8475], ["O", "1a", 0.6289, 0.2377, 0.2201], ["O", "1a", 0.5093, 0.9219, 0.6127], ["O", "1a", 0.6572, 0.6813, 0.7774], ["O", "1a", 0.716, 0.8898, 0.9388], ["O", "1a", 0.6794, 0.407, 0.7085], ["O", "1a", 0.8587, 0.2115, 0.0557], ["O", "1a", 0.8192, 0.0263, 0.4989], ["O", "1a", 0.8112, 0.7367, 0.533], ["O", "1a", 0.8375, 0.4831, 0.8859], ["O", "1a", 0.9434, 0.3339, 0.5409], ["O", "1a", 1.0085, 0.099, 0.7187]], "relaxed_in": "r²SCAN+rVV10", "starting_structure": "a calculated one from the Alexandria database"}, "values": {"formation_energy_with_its_atom_put_in_its_element_eV": null, "element_as": null, "change_of_net_moment_muB": null}, "ground_state": {"method": "r²SCAN+rVV10", "program": "dft", "energy_above_hull_meV_per_atom": 54, "magnetic_order": "none"}, "notes_on_the_results": {"notes": ["Its energy isn't settled. Of the 48 atoms over 5.1 Å away, it moves 3 by more than the 0.5 Å that is allowed. The largest such move is H's 1.03 Å, so the supercell may be too small for it, or the crystal unstable. The electrons or holes that it frees crowd the bands of so small a supercell, which can make its energy far too high. In a supercell of 94 atoms that repeats every 9.3 Å, the calculation gave 1.29 eV for the vacancy on H9, against H₂ molecules. That is after 1.39 eV was taken off, by an estimate, for electrons or holes that crowd the bands. A lone vacancy's energy in this crystal may be very different, so nothing here counts as a value. A learned potential (PET-OMat) gave DFT its first guess.", "The remaining notes are on the crystal's structure and ground state.", "The crystal's relaxation moved far from the starting structure.", "Another structure of this formula, one from the Materials Project in space group P1 too but with its atoms arranged differently, lies 18 meV per atom below the crystal."]}, "run_times": {"this_property": ["The learned potential PET-OMat, relaxations of a supercell with a vacancy (93 atoms, 10 defect positions): 10 min on 16 vCPUs (AMD EPYC).", "r²SCAN+rVV10 relaxation in a fixed cell, 37 runs (8 k-points): from 39 s (93 atoms, 12 steps) to 8.7 min (93 atoms, spin-polarised, 27 steps) on 16 vCPUs, summing to 1.7 h.", "r²SCAN+rVV10 single point, 50 runs: from 26 s (47 atoms, 16 k-points) to 2.1 min (93 atoms, 8 k-points, spin-polarised) on 16 vCPUs (Intel Xeon), summing to 52 min.", "Together these used 43 vCPU-hours.", "Its runs, timed or not, include those on the perfect crystal, but not any shared ones behind its element's energy."]}}